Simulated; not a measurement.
{"formula": "Sr4NiO6", "space_group": "R-3c", "property": "relaxed structure and formation energy", "method": {"name": "r²SCAN+U (U = 2.4 eV on Ni)", "program": "dft", "known_error": "On oxides and halides with a U in our tests, it missed measured formation enthalpies by 0.03 eV per atom and volumes by 1% on average. Its competing phases and elements may have used any of our builds. Put on one zero, their energies agreed within 0.13 meV per atom in nine of ten, but about one magnetic run in fifty ended in another state."}, "notes": ["A learned potential took the relaxation's first steps, and DFT finished it. No distortion of lower symmetry was looked for, except any that an order of spins or orbitals brings, so the crystal may be unstable against one.", "The hull is built from a list of measured and predicted phases of these elements, in the same method. Most of those were relaxed by a learned potential and then loosely by DFT, which in a few left the potential's cell as it was.", "The energies of the metals with a U, and of O₂, F₂ and Cl₂, each have a shift that is fitted to measured formation enthalpies.", "A label such as Sr1 counts that element's sites, in the structure's order.", "The formation energy is relative to fcc Sr (ferromagnetic in r²SCAN, unlike the real metal; the moments lower that metal by about 8 meV per Sr atom), Ni's fitted energy and O₂'s fitted energy.", "Our list of phases has no other structure of this formula, so none was compared.", "In a compound of low-spin Fe, Co or Ni without moments, the gap in r²SCAN+U can be too wide as well as too narrow."], "values": {"formation_energy_eV_per_atom": -2.497, "energy_above_hull_meV_per_atom": 18, "band_gap_eV": 1.77, "gap_is_direct": true, "least_direct_gap_eV": 1.77, "density_g_per_cm3": 5.36, "volume_Å3_per_atom": 14.22, "magnetic_order": "none", "dimensions_of_bonding": 3, "is_polar": false, "nearest_neighbours_Å": {"Ni–O": 1.95, "Sr–O": 2.43}, "neighbours": {"Sr1": "6 O at 2.43 Å [distorted SrO₆ trigonal prism]", "Sr2": "8 O at 2.55 to 2.70 Å", "Ni": "6 O at 1.95 Å [NiO₆ octahedron]", "O": "1 Ni at 1.95 Å and 5 Sr at 2.43 to 2.70 Å"}, "shortest_distances_of_other_pairs_Å": {"Sr–Ni": 2.96, "Sr–Sr": 3.56}, "lowest_mixture_of_other_formulas": [{"formula": "Sr4Ni3O9", "space_group": "P321", "share_of_atoms": 0.485, "formation_energy_eV_per_atom": -2.105, "structure_is_from": "the Materials Project"}, {"formula": "SrO", "space_group": "Fm-3m", "share_of_atoms": 0.424, "formation_energy_eV_per_atom": -3.05, "structure_is_from": "the Materials Project"}, {"formula": "SrO2", "space_group": "C2/c", "share_of_atoms": 0.091, "formation_energy_eV_per_atom": -2.196, "structure_is_from": "OQMD"}], "energy_above_that_mixture_meV_per_atom": 18}, "structure": {"cell": {"a": 9.574, "c": 11.827}, "sites": [["Sr", "6a", 0, 0, 0.25], ["Sr", "18e", 0.3717, 0, 0.25], ["Ni", "6b", 0, 0, 0], ["O", "36f", 0.0244, 0.1775, 0.4051]], "relaxed_in": "r²SCAN+U (U = 2.4 eV on Ni)", "before_relaxation": {"source": "a guess, made by putting other elements into another crystal's structure, and relaxing or resizing it with learned potentials", "space_group": "R-3c", "cell": {"a": 9.585, "c": 11.81}, "sites": [["Sr", "6a", 0, 0, 0.25], ["Sr", "18e", 0.3719, 0, 0.25], ["Ni", "6b", 0, 0, 0], ["O", "36f", 0.0253, 0.1782, 0.405]]}}, "notes_on_the_results": {"notes": ["Through its 6 O, Sr1 shares faces with 2 Ni, edges with 9 Sr, and corners with 6 Sr (Sr–O–Sr 173°). Through its 8 O, Sr2 shares faces with 4 Sr and 2 Ni, edges with 7 Sr, and corners with 6 Sr and 2 Ni. Through its 6 O, Ni shares faces with 8 Sr, and corners with 6 Sr.", "The SrO₂ in the mixture lies 9 meV per atom below a measured form, which is in space group I4/mmm (COD 1010114).", "The relaxed crystal is itself among the listed phases, one built by analogy with a form of Sr₄PdO₆.", "No moments survive from a start with parallel spins.", "Occupations of the d shells' natural orbitals, out of 1 for each spin, with U = 2.4 eV on Ni: Ni, 1.00 × 3, 0.55 × 2 in both spins.", "The band gap is direct, at Γ."]}, "run_times": {"relaxation_and_ground_state": ["The learned potential PET-OMat, first guess at the structure, which DFT may not use (22 atoms): 8 s on 4 vCPUs (AMD EPYC).", "r²SCAN+U single point, 3 runs (22 atoms): from 18 s (128 k-points) to 28 s (32 k-points, spin-polarised) on 4 vCPUs (AMD EPYC), summing to 70 s.", "r²SCAN+U relaxation (22 atoms, 32 k-points, 6 steps): 10 s on 4 vCPUs (AMD EPYC).", "r²SCAN+U single point with band energies, 3 runs (22 atoms, 128 k-points): from 7 s (bands at 12 k-points) to 11 s (bands at 42 k-points) on 16 vCPUs (AMD EPYC), summing to 28 s.", "Together these used 13 vCPU-minutes."]}}